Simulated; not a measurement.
{"property": "migration barrier, by several methods", "host": "Y2O3", "host_structure": "bixbyite", "defect": "interstitial N", "charge": -3, "unpaired_electrons": 0, "definition": "The highest point of the lowest path that was found on which the guest can travel without end in at least one direction, counted from the defect's lowest form (a form is a relaxed local minimum), at a fixed charge and spin. As for diffusion in equilibrium, the path needn't pass through that form, though a guest that starts there has to get out of it first. The guest may take a host atom's site while that atom stays beside it (within 3.3 Å for the lowest form, unless the path has a lower one, and about 4.7 Å on the way, or 0.3 Å more in the larger cell). It leaves out the energy to form the defect, and any trapping at others. That path is r²SCAN's, for travel in all three dimensions. A rough first look in r²SCAN tried the charges +3, +1, −1 and −3. This one was taken as the lowest of those over part of the gap. It needn't be the stable one at a given Fermi level.", "in_every_method": "The structures are r²SCAN's, in fixed supercells on the host's r²SCAN lattice, and the other methods' values are at those. A method shares the doubts of those that it builds on. There is no zero-point, thermal or spin–orbit term, and the two functionals have no added dispersion term. The values are for supercells with no spin polarisation, and a state with opposite moments on two parts of the defect can be lower. A charged cell has a uniform background, and no correction, which would nearly cancel in a barrier.", "check_against_measurements": "The only measured barriers of interstitials in oxides were of H, Li and He in TiO₂, SnO₂ and In₂O₃. The methods agreed far better with each other than with those. The search can miss a lower form or path, which no later method would mend, and a measured barrier can include trapping or be along a harder direction.", "methods": [{"method": "r²SCAN", "program": "dft", "how": "Plane-wave PAW DFT, on the host's r²SCAN lattice, with the supercell fixed and all atoms free. Forms were relaxed from many starts and joined by climbing-image elastic bands, in r²SCAN at 420 eV, in 80 sites with one mean-value k-point. The search then went on from its low forms and hops in 320 sites with the Γ point. In all it took 168 relaxations and 106 bands in r²SCAN. r²SCAN's barrier is from single points on the deciding structures, at 520 eV with one mean-value k-point. Those runs were made earlier, and aren't among the times below.", "known_error": "It missed 5 measured barriers in oxides by 0.42 eV on average (at worst 1.16 too low).", "doubts": ["Some of these results are doubtful; see the notes after them."], "barrier_eV": 2.09, "notes_on_the_results": {"doubts": ["In r²SCAN a form with the displaced host atom further from the guest, or the host further rearranged, lies up to 0.3 eV below the lowest compact form. It isn't the zero here, so the barrier may be too low by that much, or the defect may break up before it travels."]}}, {"method": "HSE06", "program": "dft", "how": "r²SCAN's value, plus the change from r²SCAN to HSE06 in self-consistent single points, in 80 sites at 520 eV with one mean-value k-point.", "known_error": "It missed 5 measured barriers in oxides by 0.44 eV on average (at worst 1.17 too low).", "barrier_eV": 2.13}, {"method": "RPA+ on r²SCAN's orbitals", "program": "dft", "how": "r²SCAN's value, plus the change from r²SCAN to exact exchange with random-phase correlation and a local short-range correction, evaluated once on r²SCAN's orbitals. That is for the whole cell of 80 sites at 500 eV, without the cores' correlation, at the one k-point (½, ½, 0).", "known_error": "It missed 5 measured barriers in oxides by 0.47 eV on average (at worst 1.16 too low). Another k-point moved its change by up to 0.24 eV in a test with a small gap, and by 0.03 or less in four others.", "barrier_eV": 2.14, "each_run_with_its_scf": ["20.7 minutes on 32 vCPUs, with 21 GiB", "18.9 minutes on 32 vCPUs, with 21 GiB"]}, {"method": "RPA+ on HSE06's orbitals", "program": "dft", "how": "HSE06's value, plus the change from HSE06 to exact exchange with random-phase correlation and a local short-range correction, evaluated once on HSE06's orbitals. That is for the whole cell of 80 sites at 500 eV, without the cores' correlation, at the one k-point (½, ½, 0).", "known_error": "It missed 5 measured barriers in oxides by 0.47 eV on average (at worst 1.16 too low). Other k-points moved its change by up to 0.05 eV in five hops in Si and Ge.", "barrier_eV": 2.15, "each_run_with_its_scf": ["20.6 minutes on 32 vCPUs, with 24 GiB", "22.9 minutes on 32 vCPUs, with 24 GiB"]}, {"method": "CCSD(T) embedded in RPA+", "program": "dft", "how": "The value in RPA+ on HSE06's orbitals, plus the change when coupled cluster with singles, doubles and perturbative triples replaces it for 96 electrons on and around 1 N, 2 O and 9 Y, in the same cell and at the same k-point. It keeps about 8 to 11 virtual natural orbitals for each occupied one, with an MP2 correction for more. The rest of the crystal stays in RPA+.", "known_error": "It missed 5 measured barriers in oxides by 0.46 eV on average (at worst 1.13 too low). A larger region or more virtual orbitals moved it by up to 0.03 eV in five simple closed-shell hops.", "barrier_eV": 2.17, "each_run_with_its_scf_and_rpa": ["66.9 minutes on 60 vCPUs, with 70 GiB", "112.5 minutes on 60 vCPUs, with 71 GiB"]}], "warnings_in_those_runs": {"correlation_precision": "With these settings, the correlated method runs partly below double precision."}, "structures": {"about": "r²SCAN's places in the smaller cell, in Å, of the atoms near the change, at the minimum and then at the saddle, where like atoms are paired by nearness. The saddle needn't lie beside the minimum, so the arrows needn't show a single hop, and an atom's periodic image may be nearer to the guest than the place that is shown. A star marks CCSD(T)'s region.", "unit_cell_ang": [[10.609, 0.0, 0.0], [0.0, 10.609, 0.0], [0.0, 0.0, 10.609]], "supercell_ang": [[0.0, 10.609, 0.0], [10.609, 0.0, 0.0], [0.0, 0.0, -10.609]], "atoms": ["N* 0.00 0.00 0.00 → -0.02 1.64 -0.20", "O* -0.07 2.73 0.07 → 2.54 2.36 0.11", "O* 2.50 2.18 0.03 → 2.17 -0.31 0.10", "Y* -1.33 1.36 -1.19 → -1.61 1.30 -1.48", "Y* 3.78 3.50 1.25 → 3.84 3.55 1.27", "Y* 0.77 -1.43 -1.40 → 0.91 -1.35 -1.34", "Y* 0.96 1.34 1.45 → 1.24 1.20 1.48", "Y* 3.78 1.20 -1.40 → 3.60 1.01 -1.21", "Y* -1.40 4.11 1.12 → -1.52 4.09 1.21", "Y* 1.35 3.74 -1.25 → 1.22 3.51 -1.19", "Y* -1.50 -1.09 1.22 → -1.59 -1.08 1.30", "Y* 3.75 -1.78 1.25 → 3.58 -1.70 1.12", "O -0.11 5.25 -0.48 → -0.21 5.06 -0.36", "O 2.40 -2.62 -0.36 → 2.32 -2.84 -0.50", "O -0.62 2.65 2.63 → -0.57 2.65 2.55", "O 2.76 -0.17 2.43 → 2.91 -0.25 2.65", "O 5.15 2.70 -0.38 → 5.15 2.67 -0.35", "O -0.13 2.75 -2.61 → -0.25 2.82 -2.71", "O -2.75 2.62 0.14 → -2.76 2.66 0.09", "O 2.42 -0.30 -2.48 → 2.38 -0.35 -2.62", "O 2.72 5.12 0.12 → 2.69 5.10 0.16", "O 4.81 -0.19 0.08 → 4.97 -0.22 0.13", "O 2.38 2.76 2.88 → 2.42 2.73 2.89", "O -0.55 -2.76 0.11 → -0.49 -2.58 0.09", "O 2.72 2.58 -2.86 → 2.65 2.51 -2.79", "O -0.19 -0.26 2.93 → -0.12 -0.29 2.77", "O -2.94 -0.26 -0.34 → -2.84 -0.30 -0.35", "O -0.48 -0.15 -2.93 → -0.50 -0.19 -2.85"]}, "run_times": ["r²SCAN single point, in the DFT code, 2 runs (81 atoms): 9 to 10 s each on 16 vCPUs (AMD EPYC).", "HSE06 single point, in the DFT code, 2 runs (81 atoms): 48 to 60 s each on 16 vCPUs (AMD EPYC).", "RPA+ single point on r²SCAN's orbitals, in the DFT code, 2 runs (81 atoms): 1,134 to 1,242 s each on 32 vCPUs (AMD EPYC, Intel Xeon).", "RPA+ single point on HSE06's orbitals, in the DFT code, 2 runs (81 atoms): 1,237 to 1,376 s each on 32 vCPUs (AMD EPYC).", "CCSD(T) within RPA+ single point on HSE06's orbitals, in the DFT code, 2 runs (81 atoms): 4,015 to 6,750 s each on 60 vCPUs (AMD EPYC, Intel Xeon)."]}